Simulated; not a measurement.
{"formula": "Y3Te2Se", "space_group": "I4/mmm", "property": "relaxed structure and formation energy", "method": {"name": "r²SCAN+rVV10", "program": "dft"}, "notes": ["A learned potential took the relaxation's first steps, and DFT finished it. No distortion of lower symmetry was looked for, except any that an order of spins or orbitals brings, so the crystal may be unstable against one.", "The values with spin–orbit coupling rest on a further run, with no atom moved. All the others leave it out.", "The hull is built from a list of measured and predicted phases of these elements, in the same method. Most of those were relaxed by a learned potential and then loosely by DFT, which in a few left the potential's cell as it was.", "In our tests the cohesive energies of 22 transition metals missed by 0.4 eV per atom on average, and a compound carries its elements' errors in proportion.", "The states at the Fermi level are averaged over about 0.1 eV.", "A label such as Y1 counts that element's sites, in the structure's order.", "The formation energy is relative to hcp Y (ferromagnetic in r²SCAN+rVV10, unlike the real metal; the moments lower that metal by about 40 meV per Y atom), trigonal Te and trigonal Se.", "Our list of phases has no other structure of this formula, so none was compared."], "values": {"formation_energy_eV_per_atom": -1.69, "energy_above_hull_meV_per_atom": 69, "cohesive_energy_eV_per_atom": 5.15, "band_gap_eV": 0.0, "states_at_fermi_level_per_eV_per_atom": 0.51, "unenhanced_sommerfeld_coefficient_mJ_per_K2_per_mol_of_atoms": 1.2, "density_g_per_cm3": 6.09, "volume_Å3_per_atom": 27.3, "magnetic_order": "none", "formation_energy_with_spin_orbit_eV_per_atom": -1.684, "band_gap_with_spin_orbit_eV": 0.0, "states_at_fermi_level_with_spin_orbit_per_eV_per_atom": 0.51, "dimensions_of_bonding": 3, "is_polar": false, "nearest_neighbours_Å": {"Y–Se": 2.73, "Y–Te": 3.02}, "neighbours": {"Y1": "4 Se at 2.99 Å and 2 Te at 3.16 Å [YSe₄Te₂ octahedron]", "Y2": "1 Se at 2.73 Å and 5 Te (4 at 3.02 and 1 at 3.26 Å) [YSeTe₅ octahedron, angles 82 to 98°]", "Te": "6 Y (4 at 3.02, 1 at 3.16 and 1 at 3.26 Å)", "Se": "6 Y (2 at 2.73 and 4 at 2.99 Å)"}, "lowest_mixture_of_other_formulas": [{"formula": "Y2TeSe", "space_group": "P6_3/mmc", "share_of_atoms": 0.667, "formation_energy_eV_per_atom": -1.85, "structure_is_by_analogy": true}, {"formula": "YTe", "space_group": "P6_3/mmc", "share_of_atoms": 0.333, "formation_energy_eV_per_atom": -1.578, "structure_is_by_analogy": true}], "energy_above_that_mixture_meV_per_atom": 69}, "structure": {"cell": {"a": 4.229, "c": 18.313}, "sites": [["Y", "2a", 0, 0, 0], ["Y", "4e", 0, 0, 0.3509], ["Te", "4e", 0, 0, 0.1728], ["Se", "2b", 0, 0, 0.5]], "relaxed_in": "r²SCAN+rVV10", "before_relaxation": {"source": "a calculated one from the Alexandria database", "space_group": "I4/mmm", "cell": {"a": 4.24, "c": 18.593}, "sites": [["Y", "2a", 0, 0, 0], ["Y", "4e", 0, 0, 0.3531], ["Te", "4e", 0, 0, 0.1736], ["Se", "2b", 0, 0, 0.5]]}}, "notes_on_the_results": {"notes": ["Through its 2 Te and 4 Se, Y1 shares edges with 12 Y, and corners with 6 Y (Y–Se/Te–Y 180°). Through its 5 Te and 1 Se, Y2 shares edges with 12 Y, and corners with 6 Y (Y–Se/Te–Y 164 to 180°).", "The YTe in the mixture lies 35 meV per atom below a measured form, which is in space group Fm-3m (COD 9008769).", "No lower state came from starting with parallel or opposed spins."], "on_the_method": {"known_error": "On compounds with a large volume per atom in our tests, it missed measured formation enthalpies by 0.06 eV per atom and volumes by 1.7% on average. Its competing phases and elements may have used any of our builds. Put on one zero, their energies agreed within 0.13 meV per atom in nine of ten, but about one magnetic run in fifty ended in another state."}}, "run_times": {"relaxation_and_ground_state": ["The learned potential PET-MAD, first guess at the structure, which DFT may not use (6 atoms): 16 s on 4 vCPUs (AMD EPYC).", "r²SCAN+rVV10 single point, 8 runs: from 6 s (6 atoms, 243 k-points, light settings) to 39 s (12 atoms, 100 k-points, spin-polarised, light settings) on 4 vCPUs, summing to 1.9 min.", "r²SCAN+rVV10 single point, 2 runs (12 atoms, 100 k-points, spin-polarised, light settings): 7 to 20 s each on 16 vCPUs.", "r²SCAN+rVV10 relaxation (6 atoms, 243 k-points, 6 steps): 16 s on 4 vCPUs (AMD EPYC).", "r²SCAN+rVV10 single point with band energies (6 atoms, 243 k-points, bands at 157 k-points): 6 s on 16 vCPUs (AMD EPYC).", "r²SCAN+rVV10 single point with density of states (6 atoms, 147 k-points, 1,176-point k-mesh for the density of states): 14 s on 4 vCPUs (AMD EPYC).", "r²SCAN+rVV10+SOC single point with density of states (6 atoms, 147 k-points, 1,176-point k-mesh for the density of states): 20 s on 16 vCPUs (AMD EPYC).", "Together these used 25 vCPU-minutes."]}}